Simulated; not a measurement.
{"formula": "Cd3P2", "space_group": "P4_2/nmc", "property": "relaxed structure and ground state", "method": {"name": "r²SCAN", "program": "dft", "in_general": "The crystal is relaxed with density functional theory in a plane-wave PAW code, using r²SCAN, a meta-GGA functional, with spin. DFT starts from a learned potential's guess (PET-MAD or PET-OMat) where that lies near the starting structure, and from the starting structure too where the guess goes far. A few collinear magnetic orders are tried wherever a moment survives, and the relaxation keeps the starting symmetry unless such an order lowers it. All this is at 0 K, for perfectly ordered crystals, without zero-point energy, spin–orbit coupling, a Hubbard U or long-range dispersion forces.", "caveats": ["This is the tetragonal Cd₃P₂, of the Zn₃P₂ type. It has also been described as cubic."]}, "structure": {"origin_choice": 2, "cell": {"a": 8.788, "c": 12.341}, "sites": [["Cd", "8g", 0.25, 0.0398, 0.1325], ["Cd", "8g", 0.25, 0.5068, 0.3998], ["Cd", "8g", 0.25, 0.5355, 0.8511], ["P", "4c", 0.75, 0.25, 0.0073], ["P", "4d", 0.25, 0.25, 0.4906], ["P", "8f", 0.0075, 0.9925, 0.25]], "relaxed_in": "r²SCAN", "starting_structure": "a calculated one from the Materials Project", "before_relaxation": {"space_group": "P4_2/nmc", "origin_choice": 2, "cell": {"a": 8.803, "c": 12.35}, "sites": [["Cd", "8g", 0.25, 0.0389, 0.1323], ["Cd", "8g", 0.25, 0.5069, 0.4002], ["Cd", "8g", 0.25, 0.5353, 0.8505], ["P", "4c", 0.75, 0.25, 0.0078], ["P", "4d", 0.25, 0.25, 0.4909], ["P", "8f", 0.0075, 0.9925, 0.25]]}}, "values": {"volume_Å3_per_atom": 23.83, "density_g_per_cm3": 5.56, "formation_energy_eV_per_atom": -0.15, "cohesive_energy_eV_per_atom": 2.15, "band_gap_eV": 0.38, "least_direct_gap_eV": 0.38, "magnetic_order": "none"}, "notes_on_the_results": {"notes": ["Relaxed Cd₃P₂: space group P4_2/nmc, 40 atoms in the primitive cell, 23.83 Å³ per atom, 5.56 g/cm³", "Neighbours: Cd1 has 4 P (1 at 2.54, 2 at 2.61 and 1 at 3.08 Å) [CdP₄ tetrahedron, uneven bonds, angles 100 to 120°]. Cd2 has 4 P (2 at 2.52 and 2 at 2.82 Å) [CdP₄ tetrahedron, uneven bonds, angles 98 to 122°]. Cd3 has 4 P (1 at 2.57, 2 at 2.61 and 1 at 3.04 Å) [CdP₄ tetrahedron, uneven bonds, angles 99 to 120°]. P1 has 6 Cd (2 at 2.52, 2 at 2.57 and 2 at 3.08 Å). P2 has 6 Cd (2 at 2.52, 2 at 2.54 and 2 at 3.04 Å). P3 has 6 Cd (4 at 2.61 and 2 at 2.82 Å). The shortest Cd–Cd distance is 3.32 Å.", "Formation energy: −0.150 eV per atom, from hcp Cd (space group P6_3/mmc) and black P (space group Cmce; measured enthalpies usually start from red P or else from white P, which lies higher).", "Magnetism: no moments survive from a start with parallel spins.", "Band gap (r²SCAN): 0.38 eV, direct, at Γ."]}, "run_times": {"this_calculation": ["The learned potential PET-MAD, first guess at the structure, which DFT may not use (40 atoms): 13 s on 4 vCPUs (AMD EPYC).", "r²SCAN single point, 4 runs (40 atoms): from 14 s (18 k-points, spin-polarised) to 52 s (64 k-points) on 16 vCPUs, summing to 97 s.", "r²SCAN single point (40 atoms, 18 k-points, light settings): 26 s on 4 vCPUs (AMD EPYC).", "r²SCAN relaxation (40 atoms, 36 k-points, 4 steps): 18 s on 16 vCPUs (AMD EPYC).", "r²SCAN single point with band energies, 3 runs (40 atoms, 36 k-points): from 19 s (bands at 3 k-points) to 46 s (bands at 33 k-points) on 16 vCPUs, summing to 95 s.", "Together these used 59 vCPU-minutes."]}}